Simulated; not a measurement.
{"formula": "Mg8Cu2Ag", "space_group": "C2/m", "property": "orbital make-up of the electronic states", "method": {"name": "r²SCAN, with Löwdin's projections of the states", "program": "our DFT code", "known_error": "In our tests on 61 crystals, our DFT code and VASP agreed within 0.05 eV on a centre and 1 point on a share nine times in ten, but another choice of orbitals often changes a share by 10 to 60% of itself, and typically moves a centre by 0.1 eV, or by 0.3 for an early metal's d and 0.7 for a metal's p."}, "notes": ["Our DFT code projects the states on free atoms' orbitals, made orthogonal by Löwdin's method, and our own script averages over energy, so counts and shares are approximate.", "A shell's centre is the mean energy of the middle 80% of its filled states, over all its element's atoms, and its marks are the means around their 10% and 90% points. Its count includes its share of the bonds, so a formally empty shell has one too.", "Energies are from the Fermi level, and states are counted down to −12 eV. A shell may have gaps between its marks, so its centre is a mean and needn't be a level. Weight in a distant band can pull a mark far out, and the centre too.", "Densities of states are of both spins, and are converged to about 5%, except beside narrow peaks and in dips. Those at the Fermi level are averaged over about 0.1 eV, so beside a steep edge they take in its tail."], "caution": "Some of these results are doubtful; see the notes after them.", "structure": {"cell": {"a": 9.785, "b": 4.495, "c": 9.489, "beta": 98.32}, "sites": [["Mg", "4i", 0.1235, 0, 0.605], ["Mg", "4i", 0.1674, 0, 0.2985], ["Mg", "4i", 0.2722, 0, 0.906], ["Mg", "4i", 0.4534, 0, 0.194], ["Cu", "4i", 0.3917, 0, 0.5498], ["Ag", "2a", 0, 0, 0]], "relaxed_in": "r²SCAN", "starting_structure": "a calculated one from the Alexandria database"}, "values": {"filled_shells": {"Cu 3d": {"electrons_per_atom": 9.9, "centre_eV": -3.29, "lower_mark_eV": -3.9, "upper_mark_eV": -2.6}, "Ag 4d": {"electrons_per_atom": 9.9, "centre_eV": -5.35, "lower_mark_eV": -5.6, "upper_mark_eV": -4.9}}, "states_at_the_fermi_level_per_eV_per_atom": 0.29, "mean_states_per_eV_per_atom_in_ranges_from_the_fermi_level": {"−1.5 to 0 eV": 0.32, "−0.3 to 0 eV": 0.28, "0 to 0.3 eV": 0.31, "0 to 1.5 eV": 0.33}, "shares_at_the_fermi_level_percent": {"Cu 3d": 3, "Ag 4d": 1, "the rest": 96}, "states_at_the_fermi_level_per_eV_per_atom_of_its_element": {"Cu 3d": 0.051, "Ag 4d": 0.023}}, "ground_state": {"method": "r²SCAN", "program": "our DFT code", "energy_above_hull_meV_per_atom": 64, "magnetic_order": "none"}, "notes_on_the_results": {"notes": ["Within 1.5 eV of the Fermi level the density of states, per eV and atom and averaged over about 0.1 eV, is highest (0.40) at the upper end of that range. Within 1.5 eV of the Fermi level it is lowest (0.27) at −0.15 eV.", "The rest of the states lies in shells that aren't named, such as most elements' outer s, or in no orbital, as between the atoms. At the Fermi level it is so large that the named shells are a poor description. Most metals' empty p shells aren't projected on, so their neighbours' counts and shares take in part of that weight.", "The remaining notes are on the crystal's structure and ground state.", "The crystal's relaxation began in space group P-1 with 11 atoms in the primitive cell, and ended within 0.03 Å of the higher symmetry of space group C2/m."]}, "run_times": {"this_property": ["Our DFT code, r²SCAN single point with density of states (11 atoms, 288 k-points, 1,568-point k-mesh for the density of states): 1.9 min on 16 vCPUs (Intel Xeon)."]}}